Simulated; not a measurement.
{"formula": "Cs5H4Br", "space_group": "C2/m", "property": "relaxed structure and formation energy", "method": {"name": "r²SCAN+rVV10", "program": "dft"}, "notes": ["A learned potential took the relaxation's first steps, and DFT finished it. No distortion of lower symmetry was looked for, except any that an order of spins or orbitals brings, so the crystal may be unstable against one.", "The hull is built from a list of measured and predicted phases of these elements, in the same method. Most of those were relaxed by a learned potential and then loosely by DFT, which in a few left the potential's cell as it was.", "The formation energy leaves out zero-point energy, which matters with so much hydrogen.", "A label such as Cs1 counts that element's sites, in the structure's order.", "The formation energy is relative to bcc Cs, H₂ molecules and solid Br₂.", "Our list of phases has no other structure of this formula, so none was compared.", "The gap in r²SCAN+rVV10 is typically 20 to 30% too narrow, by our tests."], "structure": {"cell": {"a": 15.195, "b": 4.596, "c": 11.331, "beta": 119.22}, "sites": [["Cs", "2a", 0, 0, 0], ["Cs", "4i", 0.2076, 0, 0.822], ["Cs", "4i", 0.3844, 0, 0.6173], ["H", "4i", 0.2039, 0, 0.2872], ["H", "4i", 0.4072, 0, 0.1013], ["Br", "2c", 0, 0, 0.5]], "relaxed_in": "r²SCAN+rVV10", "before_relaxation": {"source": "a calculated one from the Alexandria database", "space_group": "C2/m", "cell": {"a": 15.499, "b": 4.655, "c": 11.571, "beta": 119.16}, "sites": [["Cs", "2a", 0, 0, 0], ["Cs", "4i", 0.2077, 0, 0.8176], ["Cs", "4i", 0.3885, 0, 0.6194], ["H", "4i", 0.1999, 0, 0.2871], ["H", "4i", 0.4041, 0, 0.0971], ["Br", "2c", 0, 0, 0.5]]}}, "values": {"formation_energy_eV_per_atom": -0.621, "energy_above_hull_meV_per_atom": 31, "cohesive_energy_eV_per_atom": 2.09, "band_gap_eV": 3.18, "gap_is_direct": false, "least_direct_gap_eV": 3.2, "density_g_per_cm3": 3.6, "volume_Å3_per_atom": 34.53, "magnetic_order": "none", "dimensions_of_bonding": 3, "is_polar": false, "nearest_neighbours_Å": {"Cs–H": 3.11, "Cs–Br": 3.47}, "neighbours": {"Cs1": "6 H (4 at 3.19 and 2 at 3.22 Å) [CsH₆ octahedron]", "Cs2": "5 H (1 at 3.14, 2 at 3.20 and 2 at 3.25 Å) and 1 Br at 3.47 Å [CsH₅Br octahedron, uneven bonds, angles 86 to 96°]", "Cs3": "4 H (2 at 3.11, 1 at 3.21 and 1 at 3.39 Å) and 2 Br at 3.52 Å (Br–Cs–Br 81°) [CsH₄Br₂ octahedron, uneven bonds, angles 81 to 97°]", "H1": "6 Cs at 3.11 to 3.39 Å", "H2": "6 Cs at 3.14 to 3.25 Å", "Br": "6 Cs (2 at 3.47 and 4 at 3.52 Å)"}, "lowest_mixture_of_other_formulas": [{"formula": "CsH", "space_group": "Pm-3m", "share_of_atoms": 0.8, "formation_energy_eV_per_atom": -0.3, "structure_is_from": "the Materials Project"}, {"formula": "CsBr", "space_group": "Pm-3m", "share_of_atoms": 0.2, "formation_energy_eV_per_atom": -2.06, "structure_is_from": "the Materials Project"}], "energy_above_that_mixture_meV_per_atom": 31}, "notes_on_the_results": {"notes": ["The CsH in the mixture lies 7 meV per atom below a measured form, which is in space group Fm-3m (COD 9008622).", "The relaxed crystal is itself among the listed phases, one from Alexandria.", "No moments survive from a start with parallel spins.", "The band gap is indirect, from the zone-boundary point k = (0.5, 0.5, −0.5) to the zone-boundary point k = (1, 0, −0.5). The least direct gap lies at the zone-boundary point k = (0.5, 0.5, −0.5). Here k is in the reciprocal axes of the conventional cell."], "on_the_method": {"known_error": "On compounds with a large volume per atom in our tests, it missed measured formation enthalpies by 0.06 eV per atom and volumes by 1.7% on average. Its competing phases and elements may have used any of our builds. Put on one zero, their energies agreed within 0.13 meV per atom in nine of ten, but about one magnetic run in fifty ended in another state."}}, "run_times": {"relaxation_and_ground_state": ["The learned potential PET-MAD, first guess at the structure, which DFT may not use (10 atoms): 16 s on 4 vCPUs (AMD EPYC).", "r²SCAN+rVV10 single point, 2 runs (10 atoms): 8 s (108 k-points) and 13 s (30 k-points, spin-polarised) on 4 vCPUs.", "r²SCAN+rVV10 relaxation (10 atoms, 30 k-points, 6 steps): 14 s on 16 vCPUs (Intel Xeon).", "r²SCAN+rVV10 single point with band energies, 2 runs (10 atoms, 30 k-points): 7 s (bands at 40 k-points) and 10 s (bands at 64 k-points) on 16 vCPUs (Intel Xeon).", "r²SCAN+rVV10 single point with band energies (10 atoms, 30 k-points, bands at 10 k-points): 12 s on 4 vCPUs (AMD EPYC).", "Together these used 12 vCPU-minutes."]}}